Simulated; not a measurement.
{"material": "amorphous SiO₂/largely crystalline HfO₂ with an oxide layer of 75% Tm and 25% C", "family": "dipole layers between amorphous silica and largely crystalline hafnia", "design": {"dopant": "Tm", "codopant": "C", "share": 25}, "added_cations_1e14_per_cm2": {"C": 1.81, "Tm": 5.44}, "method": "Learned potentials made this structure. NEP89 quenched the two films, and PET-MAD relaxed them, and then, with every mass set to 25 u, melted the middle of the stack at 5000 K, held it at 3200 K for 4.5 ps, cooled it to 1400 K in 9 ps and then to 100 K, and relaxed it. r²SCAN in our DFT code at 500 eV (PAW, Γ point, dipole correction) then relaxed it for up to 12 steps, towards 0.12 eV/Å. Atoms tagged 0 stayed where the potentials put them, and those tagged 2 moved as one body. The undoped stacks' and crystalline oxides' values were calculated beforehand in our DFT code, with the same PAW files. A threshold shift is the vacuum step of a blank, which is the same stack with a layer of HfO₂, less this stack's. The learned potential is poor for open 4f shells, so it melted Lu in place of Tm, and only the DFT relaxation tells the two apart. There Tm is trivalent, with its 4f electrons held in the core, so their levels are left out of the gap. In trials with C alone, no chain of bonds joined the silica to the hafnia in 12 of 16 cells. The shift of such a cell is that of two separate faces with the oxide between them, and not of a bonded gate stack. About half of the carbon was free CO₂.", "check_against_measurements": "This method missed its check: for six elements, differences between mean shifts were 0.32 V off, where 0.25 was allowed and predicting no change gives 0.44. That supports a large change's direction, and not its size. The other quantities are unchecked. No measured shift was compared for C. No measured shift was compared for Tm.", "limits": "There is no silicon channel, gate metal or fixed charge, and the layer was put at the interface by hand. The potentials have no explicit long-range electrostatics. PET-MAD's energies favour large dipoles more than r²SCAN's do, so it probably exaggerates differences between layers. The slab's free faces can set its gap. The melt's height is fixed by an assumed volume for each oxide, which the added thickness mostly repeats.", "note": "This is one small glass. Its step scatters from glass to glass by 0.6 to 1.2 V, depending on the layer, so only the mean of many is a prediction. A state's shares are as our DFT code divides it among the atoms, and another division would give other shares.", "caution": "Some of these results are doubtful; see the notes after them.", "zero_of_the_shifts": "The blank only adds HfO₂ to HfO₂, which should shift nothing, yet its vacuum step lies 0.26 ± 0.05 V from that of the stack with no layer, for an unknown cause. So the zero of these shifts is unsure by about that much, and those from the blank were mostly more negative than the measured ones.", "threshold_shift_of_all_cells_V": {"mean": -0.318, "standard_error": 0.092, "cells": 124, "mean_from_the_stack_with_no_layer": -0.047}, "r2SCAN": {"vacuum_step_hafnia_less_silica_eV": -2.712, "slab_gap_eV": 3.545, "highest_filled_state_shares": {"Si": 0.03, "O": 0.95, "Hf": 0.0, "Tm": 0.02, "C": 0.0}, "lowest_empty_state_shares": {"Si": 0.0, "O": 0.4, "Hf": 0.6, "Tm": 0.0, "C": 0.0}, "threshold_shift_V": 1.019, "largest_force_left_eV_per_angstrom": 0.087, "dopants": {"C": {"effective_coordination_number": 2.42, "oxygen_bond_angstrom": 1.219, "share_of_its_oxygens_on_Si": 0.0, "share_of_its_oxygens_on_Hf": 0.4}, "Tm": {"effective_coordination_number": 4.82, "oxygen_bond_angstrom": 2.185, "share_of_its_oxygens_on_Si": 0.54, "share_of_its_oxygens_on_Hf": 0.5}}, "Si_O_Si_bridges": 39, "oxygens_on_one_Si": 18, "O_O_bonds": 0}, "structure_from_the_learned_potentials": {"cell_angstrom": [10.5, 10.5, 30.0], "elements": "Si O O O O O Si O O O O O Si Si O Si O O O Si O O O Si O Si Si Si O O Si Si O Si Si Si O O O Si Si O Si O O Si O O O O O Si O Si O O O O Si O Si O Si O O O O O O O O O O O O O O O Hf Hf O O O O O Hf Hf Hf Hf O O O O O O O Hf O Hf Hf O Hf O Hf Hf O O O O O Hf O O O O O O Hf O O O Hf O O Hf Hf O Hf O O Hf O Hf Hf O Hf O O O O O O Hf Hf Tm C Tm O O O Tm O O O O O O C Tm O Tm Tm O O O", "tags": "110111110011111110000100100001110110001000001000001010101010001011100111111222121221212111212211212222212221112112122112121111122212212211122211111111111111111111111", "positions_angstrom": [[0.386, 1.144, 11.767], [9.951, 9.119, 14.282], [5.498, 1.942, 8.058], [4.079, 9.873, 10.817], [4.431, 2.388, 16.425], [3.683, 7.433, 10.296], [2.437, 6.608, 9.726], [0.052, 3.464, 15.244], [8.62, 5.064, 6.959], [3.021, 6.167, 8.265], [2.338, 2.244, 14.658], [3.272, 9.055, 16.881], [4.794, 8.477, 10.721], [4.988, 3.657, 17.259], [3.98, 4.055, 12.353], [4.833, 7.071, 13.409], [5.446, 7.947, 12.121], [2.45, 4.68, 6.056], [6.457, 4.384, 8.287], [3.416, 8.642, 6.52], [3.221, 0.674, 7.698], [8.017, 5.953, 9.611], [1.993, 8.897, 7.316], [6.089, 3.212, 7.236], [8.471, 8.236, 12.246], [8.752, 9.887, 7.581], [2.376, 6.126, 6.75], [6.188, 8.374, 8.07], [5.011, 3.895, 6.233], [3.812, 1.78, 10.175], [8.964, 9.551, 13.024], [3.525, 0.762, 11.415], [9.232, 0.253, 6.281], [2.785, 5.108, 12.351], [9.963, 9.578, 15.822], [0.744, 7.982, 7.842], [3.233, 3.182, 8.051], [9.786, 8.64, 7.753], [1.114, 7.507, 9.378], [7.53, 5.58, 8.074], [8.826, 3.444, 6.86], [0.48, 1.343, 7.899], [0.002, 1.269, 6.339], [3.533, 9.895, 5.489], [2.153, 5.49, 10.873], [3.462, 3.5, 6.452], [7.404, 2.807, 6.388], [4.726, 8.61, 7.453], [8.807, 0.345, 8.9], [3.287, 2.171, 5.545], [4.944, 10.413, 15.559], [3.953, 1.818, 8.6], [9.925, 10.398, 12.009], [2.821, 0.724, 6.092], [1.608, 4.483, 13.316], [9.991, 2.781, 5.932], [4.306, 1.108, 12.741], [9.069, 2.975, 8.402], [4.731, 8.879, 16.078], [6.768, 6.92, 7.652], [9.789, 1.638, 8.959], [0.836, 6.633, 6.912], [1.094, 3.113, 14.034], [7.237, 9.408, 7.407], [1.919, 0.666, 11.606], [10.378, 1.902, 10.419], [0.271, 2.231, 12.957], [3.229, 7.18, 5.838], [1.272, 0.677, 5.578], [6.05, 6.003, 13.447], [3.371, 6.489, 13.031], [6.068, 8.467, 9.7], [1.217, 10.233, 19.382], [9.31, 5.349, 20.767], [1.309, 7.329, 19.634], [10.091, 5.397, 24.462], [2.034, 5.403, 24.501], [7.602, 3.655, 22.693], [2.246, 1.781, 19.472], [0.886, 0.147, 24.082], [7.823, 10.489, 13.655], [10.128, 3.646, 22.504], [2.035, 8.896, 24.501], [6.289, 5.624, 20.246], [4.836, 5.409, 24.443], [10.039, 0.2, 20.406], [3.466, 8.902, 22.966], [10.188, 3.523, 20.408], [2.695, 8.889, 18.904], [3.887, 4.053, 18.452], [4.837, 1.908, 24.444], [6.351, 0.324, 18.328], [10.128, 7.149, 22.505], [4.877, 7.154, 22.484], [1.616, 2.042, 17.592], [6.252, 8.816, 19.957], [8.719, 5.404, 22.989], [10.45, 6.436, 14.776], [8.719, 1.905, 22.988], [0.886, 7.149, 24.083], [7.604, 7.156, 22.693], [6.127, 0.157, 24.076], [4.836, 8.906, 24.44], [7.648, 1.878, 18.79], [0.888, 3.648, 24.083], [2.348, 0.149, 22.683], [4.876, 3.652, 22.488], [6.309, 1.822, 20.396], [0.806, 1.781, 20.801], [3.825, 7.115, 18.779], [6.129, 3.656, 24.076], [6.268, 3.312, 18.239], [3.698, 8.999, 20.699], [7.276, 5.406, 24.506], [3.757, 1.908, 20.796], [2.351, 3.652, 22.686], [10.091, 8.905, 24.46], [7.435, 9.101, 18.173], [6.439, 2.75, 14.393], [2.038, 1.898, 24.501], [7.326, 4.118, 11.759], [6.129, 7.156, 24.073], [9.16, 8.892, 20.882], [1.538, 3.905, 19.78], [5.122, 7.114, 20.389], [9.941, 7.171, 20.287], [8.835, 1.931, 20.79], [3.468, 1.901, 22.969], [7.279, 1.908, 24.511], [7.6, 0.158, 22.694], [2.534, 5.507, 19.027], [7.276, 8.908, 24.507], [3.467, 5.404, 22.968], [5.159, 0.206, 20.17], [2.348, 7.152, 22.681], [8.718, 8.907, 22.987], [8.984, 7.373, 18.478], [1.116, 5.604, 17.581], [3.633, 5.482, 20.832], [4.875, 0.155, 22.487], [10.096, 1.898, 24.457], [10.127, 0.145, 22.502], [10.215, 6.709, 16.912], [10.196, 2.281, 16.756], [6.882, 4.719, 14.868], [7.245, 3.088, 11.217], [6.918, 0.849, 15.257], [3.638, 0.334, 18.742], [5.949, 8.394, 17.039], [8.211, 1.869, 16.696], [2.977, 0.873, 16.324], [0.379, 8.512, 16.672], [8.737, 5.562, 13.567], [8.427, 9.526, 16.397], [0.22, 0.504, 15.996], [9.486, 3.069, 18.562], [7.156, 2.062, 10.714], [9.325, 5.914, 14.619], [5.258, 3.778, 20.326], [8.654, 5.72, 15.8], [4.354, 2.756, 13.912], [7.58, 6.562, 11.598], [8.825, 0.119, 18.839], [4.657, 7.904, 14.776], [5.33, 4.828, 16.23]]}, "structure_after_r2SCAN": {"cell_angstrom": [10.5, 10.5, 30.0], "elements": "Si O O O O O Si O O O O O Si Si O Si O O O Si O O O Si O Si Si Si O O Si Si O Si Si Si O O O Si Si O Si O O Si O O O O O Si O Si O O O O Si O Si O Si O O O O O O O O O O O O O O O Hf Hf O O O O O Hf Hf Hf Hf O O O O O O O Hf O Hf Hf O Hf O Hf Hf O O O O O Hf O O O O O O Hf O O O Hf O O Hf Hf O Hf O O Hf O Hf Hf O Hf O O O O O O Hf Hf Tm C Tm O O O Tm O O O O O O C Tm O Tm Tm O O O", "tags": "110111110011111110000100100001110110001000001000001010101010001011100111111222121221212111212211212222212221112112122112121111122212212211122211111111111111111111111", "positions_angstrom": [[0.423, 1.109, 11.684], [10.111, 9.142, 14.083], [5.498, 1.942, 8.058], [4.147, 9.863, 10.83], [4.529, 2.323, 16.232], [3.693, 7.433, 10.297], [2.441, 6.631, 9.705], [0.122, 3.5, 15.113], [8.62, 5.064, 6.959], [3.021, 6.167, 8.265], [2.397, 2.253, 14.536], [3.385, 8.992, 16.708], [4.825, 8.455, 10.712], [5.118, 3.62, 16.988], [4.025, 4.012, 12.18], [4.916, 6.95, 13.332], [5.493, 7.888, 12.091], [2.45, 4.68, 6.056], [6.457, 4.384, 8.287], [3.416, 8.642, 6.52], [3.221, 0.674, 7.698], [8.08, 5.926, 9.57], [1.993, 8.897, 7.316], [6.089, 3.212, 7.236], [8.566, 8.151, 12.154], [8.752, 9.887, 7.581], [2.376, 6.126, 6.75], [6.188, 8.374, 8.07], [5.011, 3.895, 6.233], [3.848, 1.77, 10.175], [9.066, 9.496, 12.849], [3.562, 0.745, 11.398], [9.232, 0.253, 6.281], [2.832, 5.062, 12.229], [10.124, 9.58, 15.618], [0.744, 7.982, 7.842], [3.233, 3.182, 8.051], [9.786, 8.64, 7.753], [1.117, 7.529, 9.381], [7.53, 5.58, 8.074], [8.826, 3.444, 6.86], [0.48, 1.343, 7.899], [0.002, 1.269, 6.339], [3.533, 9.895, 5.489], [2.148, 5.487, 10.811], [3.462, 3.5, 6.452], [7.404, 2.807, 6.388], [4.726, 8.61, 7.453], [8.807, 0.345, 8.9], [3.287, 2.171, 5.545], [5.04, 10.33, 15.382], [3.953, 1.818, 8.6], [9.982, 10.332, 11.802], [2.821, 0.724, 6.092], [1.647, 4.419, 13.16], [9.991, 2.781, 5.932], [4.303, 1.094, 12.75], [9.069, 2.975, 8.402], [4.856, 8.816, 15.937], [6.768, 6.92, 7.652], [9.789, 1.638, 8.959], [0.836, 6.633, 6.912], [1.142, 3.078, 13.901], [7.237, 9.408, 7.407], [1.957, 0.643, 11.562], [10.407, 1.945, 10.398], [0.267, 2.126, 12.935], [3.229, 7.18, 5.838], [1.272, 0.677, 5.578], [6.138, 5.882, 13.312], [3.44, 6.392, 12.99], [6.097, 8.444, 9.699], [1.387, 10.244, 19.18], [9.495, 5.381, 20.532], [1.478, 7.337, 19.43], [10.298, 5.432, 24.211], [2.241, 5.438, 24.25], [7.809, 3.69, 22.442], [2.421, 1.779, 19.246], [1.093, 0.183, 23.83], [7.909, 10.412, 13.474], [10.335, 3.682, 22.253], [2.242, 8.932, 24.25], [6.465, 5.652, 19.966], [5.042, 5.444, 24.192], [10.208, 0.236, 20.161], [3.673, 8.937, 22.715], [10.369, 3.559, 20.157], [2.846, 8.882, 18.708], [4.049, 4.099, 18.176], [5.044, 1.943, 24.193], [6.532, 0.333, 18.099], [10.335, 7.184, 22.254], [5.084, 7.189, 22.233], [1.762, 2.047, 17.399], [6.444, 8.844, 19.758], [8.926, 5.44, 22.738], [10.575, 6.464, 14.525], [8.925, 1.94, 22.737], [1.093, 7.185, 23.832], [7.811, 7.192, 22.442], [6.334, 0.192, 23.825], [5.043, 8.941, 24.189], [7.807, 1.907, 18.543], [1.094, 3.684, 23.832], [2.555, 0.184, 22.432], [5.083, 3.687, 22.237], [6.485, 1.848, 20.152], [0.971, 1.815, 20.555], [3.993, 7.127, 18.555], [6.335, 3.691, 23.825], [6.4, 3.309, 17.972], [3.886, 9.015, 20.479], [7.483, 5.442, 24.255], [3.945, 1.952, 20.549], [2.557, 3.687, 22.435], [10.298, 8.94, 24.209], [7.626, 9.098, 17.967], [6.557, 2.634, 14.167], [2.244, 1.933, 24.25], [7.359, 4.012, 11.643], [6.335, 7.192, 23.822], [9.336, 8.925, 20.631], [1.72, 3.935, 19.557], [5.303, 7.136, 20.138], [10.105, 7.198, 20.039], [9.016, 1.966, 20.553], [3.674, 1.936, 22.718], [7.485, 1.943, 24.26], [7.807, 0.193, 22.443], [2.704, 5.522, 18.784], [7.482, 8.943, 24.256], [3.673, 5.439, 22.717], [5.346, 0.224, 19.912], [2.554, 7.187, 22.43], [8.925, 8.942, 22.736], [9.145, 7.399, 18.243], [1.262, 5.628, 17.364], [3.824, 5.5, 20.586], [5.082, 0.19, 22.236], [10.302, 1.934, 24.206], [10.333, 0.18, 22.251], [10.363, 6.708, 16.664], [10.34, 2.266, 16.581], [7.119, 4.565, 14.623], [7.211, 2.951, 11.172], [7.02, 0.771, 15.079], [3.805, 0.327, 18.515], [6.098, 8.397, 16.905], [8.356, 1.884, 16.463], [3.054, 0.801, 16.088], [0.532, 8.507, 16.466], [8.894, 5.491, 13.346], [8.583, 9.535, 16.192], [0.402, 0.489, 15.826], [9.625, 3.123, 18.333], [7.072, 1.899, 10.733], [9.46, 5.914, 14.389], [5.419, 3.803, 20.056], [8.786, 5.749, 15.569], [4.44, 2.813, 13.82], [7.624, 6.501, 11.517], [9.011, 0.167, 18.588], [4.783, 7.763, 14.713], [5.441, 4.718, 15.875]]}, "notes_on_the_results": {"known_limit": "Where our DFT code holds a lanthanide's 4f shell in the core, it uses pslibrary's PAW files with an added f projector. That projector was set by agreement with VASP, so a repeat in VASP isn't wholly independent. "}, "run_times": ["melt and quench of 2 cells with the learned potential PET-MAD, 64 runs (165 atoms): 2,733 to 6,020 s each on 4 vCPUs (AMD EPYC).", "r²SCAN relaxation in our DFT code, 126 runs (165 atoms): 150 to 1,183 s each on 16 vCPUs (AMD EPYC, Intel Xeon).", "HSE06 single point in our DFT code, 4 runs (165 atoms): 540 to 1,807 s each on 16 vCPUs (AMD EPYC, Intel Xeon)."]}